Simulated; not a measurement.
{"fragment": "PO", "formula": "PO", "face": "Rh(111)", "about": "Part of a network of reactions for the thermal atomic layer deposition of Rh on itself. The slab was cut from the crystal at rev-vdW-DF2's lattice (a = 3.811 Å), and is 6.6 Å thick, with its lowest 50% of atoms held. In rev-vdW-DF2's tests of this slab with Cl, CO and an adatom, a finer k-mesh than the energies' moved an energy of adsorption by up to 0.01 eV (0.6%), a wider cell (where the site was the same) by 0.04 eV (2.1%), and more held layers by 0.06 eV (3.0%), where the percentages are of those energies' mean size. The clean slab has no moment in rev-vdW-DF2, but r²SCAN+rVV10 has a magnetic state that is 3 meV an atom lower, which isn't used.", "method": "Plane-wave PAW DFT. rev-vdW-DF2 made the structures and vibrations, from starts that learned potentials proposed, and r²SCAN+rVV10, optB88-vdW and RPBE are single points on those structures. optB88-vdW is close kin to rev-vdW-DF2, so their agreement shows little, and RPBE has no dispersion, so it binds large fragments too weakly. A star marks what is adsorbed. Each fragment is alone in its cell on a clean face, where a film that grows is crowded and rough. Energies are electronic, with no zero-point energy unless they say so. The slab is Rh64, with its lowest 32 atoms held, in a cell of 1.01 nm² by 22.5 Å, with a dipole correction. Its k-mesh is 2×2 shifted for structures and 3×3 shifted for energies, which are extrapolated from a Gaussian smearing of 0.2 eV. Each energy had a search for lower electronic states. rev-vdW-DF2's also tested for a magnet, and the other methods have spin only where it found one. Free molecules and solids were relaxed in rev-vdW-DF2 too, in cells and meshes of their own, and each method has one cutoff for them and the slab. Atoms count as bonded within 1.22 times the sum of their covalent radii plus 0.1 Å, and hollows of different stacking aren't told apart. Wavenumbers are with the slab held still, so by the reduced mass the stretch of a bond to one of its atoms is too low, by up to about half where that atom is much the lighter.", "search": "The learned potential PET-MAD relaxed 40 starts, which were made by docking it at random sites. It then tried 16 changes to the lowest. Another learned potential relaxed 48 more starts. DFT relaxed 2 of the proposed structures.", "known_errors": ["Against 9 binding energies of H, O and small molecules on Ru, Rh and Ir, derived from measurements, the mean absolute error was 0.33 eV (29% of the mean size) in rev-vdW-DF2, 0.49 (43%) in r²SCAN+rVV10, 0.33 (29%) in optB88-vdW and 0.29 (25%) in RPBE. In rev-vdW-DF2, all of them were too strong. RPBE's error is mostly that of NH₃ and two alkanes, which it binds too weakly or not at all. In rev-vdW-DF2, 7 differences between them of over 0.2 eV (0.61 on average) were 25% off, and 100% had the right sign. So rev-vdW-DF2 missed our pass mark (0.2 eV and 25%, with differences under 50% off and 85% right in sign). Trends between faces are barely tested. No measured case had a halogen, a precursor or a large ligand, or was on Mo or a compound.", "No measured case had B, Si, P, a bare cluster or a C–C scission, and the error in an energy of formation grows with each atom.", "A random 75 early fragments were searched again, about three times as hard and from another seed. In rev-vdW-DF2 that found a state over 0.1 eV lower (3% of a mean formation energy) in 6 of them, by at most 0.8 eV. The larger ones among them had had about 50 to 65 starts on PET-MAD, where later ones have 112."], "formation_energy_eV": {"reaction": "H2O(g) + PH3(g) → PO* + 2.5 H2(g)", "rev-vdW-DF2": -2.24, "r²SCAN+rVV10": -2.43, "optB88-vdW": -2.23, "RPBE": -1.67, "range": "0.76 eV, 35% of their mean size (0.20 eV without RPBE)", "signs": "agree"}, "in_rev-vdW-DF2": {"bonded": "P to 3 Rh", "bonds_to_the_slab_Å": {"P2–Rh(s)": [2.25, 2.25, 2.26]}, "own_bonds_Å": {"O1–P2": 1.48}, "bader_charge_e": 0.06, "bader_charges_e": {"O1": -1.28, "P2": 1.34}, "work_function_eV": {"clean": 5.43, "with_it": 6.12}, "d_band_centre_of_the_bonded_atoms_when_clean_eV": -1.77, "largest_move_of_a_slab_atom_Å": 0.11, "wavenumbers_cm-1": "124 125 233 234 297 1206", "poses_and_their_eV_above_it_on_the_structures_mesh": [["P to 3 Rh", 0.0], ["P to 3 Rh", 0.09]], "structure_Å": "O1 0.00 0.00 3.13; P2 0.00 0.00 1.64; Rh(s) -1.41 -0.81 0.08; Rh(s) -0.01 1.62 0.08; Rh(s) 1.41 -0.81 0.08"}, "run_times": ["a search for a fragment's poses with the learned potential PET-MAD (66 atoms): 148 s on 16 vCPUs (AMD EPYC).", "relaxations with a learned potential, and not DFT (66 atoms): 6 s on one shared H100.", "rev-vdW-DF2 relaxation of a slab, 3 runs (64 to 66 atoms): 27 to 72 s each on 16 vCPUs (AMD EPYC).", "rev-vdW-DF2 single point on a slab, with a search for lower electronic states, 3 runs (64 to 66 atoms): 21 to 433 s each on 16 vCPUs (AMD EPYC).", "r²SCAN+rVV10 single point on a slab, with a search for lower electronic states, 2 runs (64 to 66 atoms): 103 to 202 s each on 16 vCPUs (AMD EPYC).", "optB88-vdW single point on a slab, with a search for lower electronic states, 2 runs (64 to 66 atoms): 43 to 70 s each on 16 vCPUs (AMD EPYC).", "RPBE single point on a slab, with a search for lower electronic states, 2 runs (64 to 66 atoms): 26 to 54 s each on 16 vCPUs (AMD EPYC).", "rev-vdW-DF2 force constants of an adsorbate by finite differences in the DFT code (66 atoms): 208 s on 16 vCPUs (AMD EPYC)."]}